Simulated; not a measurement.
{"title": "A matched pair for the selective deposition of Si: SiCl₄, with no inhibitor, on bare Si and on Al₂O₃", "precursor": "SiCl₄ [silicon tetrachloride]", "series": ["Selective deposition: each precursor, with no inhibitor, on two surfaces. The first is bare Si(100), with buckled dimers (p(2×2)), and the second is amorphous Al₂O₃ with 7.2 OH per nm²", "Selective deposition: SiCl₄ [silicon tetrachloride], with no inhibitor, on two surfaces. The first is bare Si(100), with buckled dimers (p(2×2)), and the second is each member in turn"], "method": "Plane-wave PAW DFT, on periodic slabs. Learned potentials quenched any glass and proposed the poses and paths, and r²SCAN+rVV10 refined the lowest, so it gives the structures, bond lengths and charges. The other functionals' energies are single points on those structures, with hybrids only where the slab has a gap. A lower pose or path may exist, and only a few sorts of first reaction were searched.", "known_errors": "Such calculations failed our test of whether they predict a measured selectivity. A kinetic rule, which we fixed beforehand, turned their energies into a call of growth on one surface, on the other, or with no selectivity. It was right for 22 of 50 published cases (44%), where always saying “no selectivity” is right for 25. Of the 25 selective cases it got 6 and had 3 backwards, and it called 9 of the other 25 selective. Where all the functionals agreed it was right for 19 of 38. On 24 further cases it got 11, as does that same guess. This tests the slabs, the energies and that rule together, and says nothing of any one energy's accuracy. The simpler comparisons of rates that are given here weren't tested themselves, and neither they nor the methods' agreement should be read as a forecast of whether or where a film grows. Each surface is one small, ideal patch, which is taken to stay as it is. A rate is that of the most reactive site that was found, however scarce, so a face with few such sites can seem as reactive as one with many. Steps, grain boundaries, dirt, later reactions, the precursor's decomposition in the gas and the growth of nuclei are left out, so a ratio of first steps' rates isn't a film's selectivity. This method's transition states missed our check against measurements: r²SCAN+rVV10 put 18 of 19, mostly of small molecules on silicon and metals, lower against the gas than experiments do, and was off by 0.38 eV on average (76% of their mean size, or 3.7 decades in a rate at 250 °C), and rev-vdW-DF2 by 0.30 eV (59%). A second check judged r²SCAN+rVV10's mean errors by pass marks that we fixed beforehand. Its measurements are mostly of small molecules, and its desorptions mostly of weakly bound ones, near 200 K. The 55 free-energy barriers to desorption from metals were 22% off, mostly too high, which passes, but is no better than guessing one value for all (rev-vdW-DF2 was 30% off, mostly too low, and misses). Without Au and Ag r²SCAN+rVV10's error is 32%, which would miss. The 31 on bare oxides and graphite were 18% off, which passes (rev-vdW-DF2 was 29% off, and misses). The 20 prefactors of desorption were 1.5 decades off, mostly too high, which only just passes, but is no better than guessing one value for all. The 16 free-energy barriers to a first reaction on metals were 26% off, mostly too low, which misses (rev-vdW-DF2 was 26% off, mostly too low, and misses). The 14 free-energy barriers to a layer's decomposition on metals were 51% off, mostly too high, which misses, and is no better than guessing one value for all (rev-vdW-DF2 was 50% off, and misses). The worst was four times too high, in a perfect layer that left its fragments no free site, and 3 more layers gave no value. The 10 chances that a precursor reacts at a collision were 4.2 decades off, too high in 8, which misses, and is no better than guessing one value for all (rev-vdW-DF2 was 4.0 decades off, too high in 8, and misses). About half of those references are our estimates from the dose that saturates a face, whereas the calculation is for its best site. The 12 chances that H₂ or CH₄ reacts at a collision with a metal were 1.6 decades off, too high in 12, which passes (rev-vdW-DF2 was 1.0 decades off, too high in 10, and passes). The 43 full layers' densities were 27% off, which misses. On metals the outcome was right for 42 of 43 molecules that react on heating, and 18 of 27 that leave whole, which misses. Another 5 of its slowest cases hadn't ended. No rate was checked for a precursor of Mo, Ru or Hf, on a native oxide, or for any precursor on a layer. The Al₂O₃ slab isn't in its lowest form. The values here count from the slab as it was prepared, unless they say otherwise.", "definitions": "Energies are electronic ones, in eV, with no zero-point term. A binding energy, a top and a reaction energy count from the surface and the molecule apart, and are negative where they lie lower. A reaction's top is its highest saddle, or what stands in for one, and its products may lie higher still. Its barrier is that top above the whole molecule's bound state, as it's given. No barrier was searched between that state and the gas or a path's start, so the desorption barrier is taken as the binding's size. A reaction's values are those of the site where its path was followed, and its product may lie lower at another. A table of the fastest reaction's rates takes each method's own fastest at each temperature. Where an earlier saddle is given, though, it does lie between the gas and the bound state, and the top is the highest after it. A star marks what is bound to the surface, and ·H a molecule or ligand that has taken up a hydrogen.", "rates": {"about": "Rates are by transition-state theory, from each named method's energies on r²SCAN+rVV10's structures, with a value for each temperature. The spread is the range of the methods' logarithms. rev-vdW-DF2 and optB88-vdW are close kin, so their agreement shows little. Gases are ideal, with their translation, rigid rotation, symmetry number and spin. Calculated vibrations are r²SCAN+rVV10's harmonic ones, of the whole molecule and of the surface's light atoms that it engages. A small imaginary one counts as real, and any under 50 cm⁻¹ is raised to that. Estimated vibrations come from a rule of ours, which turns a gas's rigid motions into soft vibrations and is fitted to calculated ones, so their prefactors are only typical ones. On 919 calculated states, most of them outside that fit, it misses the free energy's thermal part by 12% on average (about 13-fold in a rate at 280 °C), and by far more with bulky ligands, so it's shifted to match a like calculated state where there is one. Every site is taken to cover 0.2 nm², to match the calculated one, to ignore its neighbours and to trap each molecule that strikes it while it's empty. Desorption follows from that by detailed balance. Where an earlier saddle lies between the gas and the bound molecule, desorption has to cross that too. “At once” marks a constant over kT/h, about 10¹³ s⁻¹, where this theory fails and no spread is given. A reaction's rate is how fast an unreacted site is converted for good, if that were its only reaction. A product can fall back until its by-product leaves, or until a further step uses it up, which is assumed to take a second. Only the time that a site spends unreacted is counted, so a rate can exceed that step's. The rate includes the wait for a molecule, so it can't exceed the collisions, and methods that all reach that limit may still differ on the barrier. Tunnelling, other conformers and a weakly bound molecule's free gliding are left out, so the spread isn't the whole error. These are single steps on an ideal face, and not rates of growth.", "celsius": [400, 500, 600], "pressures_Pa": {"precursor": 10}}, "surfaces": {"bare Si": {"is": "bare Si(100), with buckled dimers (p(2×2))", "note": "The p(2×2) buckling stands in for the real face's closely related c(4×2).", "slab's_band_edges_from_the_vacuum_eV": {"r²SCAN+rVV10": {"highest_filled": -5.35, "lowest_empty": -4.9}, "HSE06-D3(BJ)": {"highest_filled": -5.51, "lowest_empty": -4.7}}}, "Al₂O₃": {"is": "amorphous Al₂O₃ with 7.2 OH per nm²", "note": "This is one patch of 1.1 nm² of one glass, whose sites differ from each other and from other patches'.", "slab's_band_edges_from_the_vacuum_eV": {"r²SCAN+rVV10": {"highest_filled": -6.72, "lowest_empty": -2.14}, "HSE06-D3(BJ)": {"highest_filled": -7.6, "lowest_empty": -1.92}}}}, "precursor_on_the_clean_surfaces": {"bare Si": {"cell": "1.18 nm², 72 atoms before the gas, 2×2 k-points and 510 eV", "doubts": ["Scissions were searched for within a row of dimers. One across the trough between two rows is given only if a pose fell that way, and its top might be lower, as one molecule's was by 0.25 eV."], "whole_molecule": {"held_by": "no bond or hydrogen bond, going by distances", "shortest_distances_Å": {"its Cl to the face's Si": 3.26}, "binding_energy_eV": {"r²SCAN+rVV10": -0.42, "rev-vdW-DF2": -0.43, "optB88-vdW": -0.55, "HSE06-D3(BJ)": -0.63, "spread": "0.21 eV (50%)"}, "vibrations": "calculated", "desorption": {"log10_rate_constant_per_second": {"r²SCAN+rVV10": ["at once", "at once", "at once"], "rev-vdW-DF2": ["at once", "at once", "at once"], "optB88-vdW": [12.3, 12.7, 13.0], "HSE06-D3(BJ)": [11.7, 12.2, 12.5]}}}, "fastest_reaction_by_r²SCAN+rVV10_at_500_C": {"equation": "SiCl₄ → SiCl₃* + Cl* (one of its paths)", "doubts": ["Some of these results are doubtful; see the notes after them."], "sort": "scission of its Si–Cl bond", "lengths_at_its_top_Å": {"Si–Cl, parting": 2.06, "Si–Si, forming": 2.9, "Cl–Si, forming": 3.98}, "barrier_eV": {"r²SCAN+rVV10": 0.35, "rev-vdW-DF2": 0.3, "optB88-vdW": 0.31, "HSE06-D3(BJ)": 0.34, "spread": "0.05 eV (14%)"}, "top_eV": {"r²SCAN+rVV10": -0.07, "rev-vdW-DF2": -0.13, "optB88-vdW": -0.23, "HSE06-D3(BJ)": -0.28, "spread": "0.21 eV"}, "reaction_energy_eV": {"r²SCAN+rVV10": -2.43, "rev-vdW-DF2": -2.11, "optB88-vdW": -2.31, "HSE06-D3(BJ)": -2.62, "spread": "0.51 eV (21%)"}, "vibrations": "calculated", "log10_prefactor_per_second_at_500_C": 12.2, "notes_on_the_results": {"doubts": ["Another proposed path, which might be lower, came to nothing in DFT."]}}, "other_reactions": [{"equation": "SiCl₄ → SiCl₃* + Cl* (one of its paths)", "r²SCAN+rVV10": {"reaction_energy_eV": -2.58}, "notes_on_the_results": {"doubts": ["No path was found."]}}]}, "Al₂O₃": {"cell": "1.11 nm², 111 atoms before the gas, 1×1 k-points and 540 eV", "doubts": ["Some of these results are doubtful; see the notes after them."], "whole_molecule": {"held_by": "1 bond between its Si and the face's O and 4 hydrogen bonds between its Cl and the face's H", "shortest_distances_Å": {"its Si to the face's O": 1.71, "its Cl to the face's H": 2.11}, "its_most_stretched_bond": "Si–Cl, by 16%", "bader_charge_of_the_bound_molecule_e": 0.01, "binding_energy_eV": {"r²SCAN+rVV10": -0.92, "rev-vdW-DF2": -0.69, "optB88-vdW": -0.87, "HSE06-D3(BJ)": -1.06, "ωB97M-V": -0.99, "spread": "0.37 eV (40%)"}, "vibrations": "calculated", "desorption": {"log10_prefactor_per_second_at_500_C": 12.7, "log10_rate_constant_per_second": {"r²SCAN+rVV10": [9.4, 9.9, 10.2], "rev-vdW-DF2": [10.4, 10.7, 10.9], "optB88-vdW": [10.5, 10.8, 11.0], "HSE06-D3(BJ)": [9.2, 9.7, 10.0], "ωB97M-V": [9.6, 10.0, 10.3], "spread": [1.3, 1.1, 1.0]}}}, "fastest_reaction_by_r²SCAN+rVV10_at_500_C": {"equation": "O–H* + SiCl₄ → O–SiCl₃* + HCl", "doubts": ["Some of these results are doubtful; see the notes after them."], "sort": "exchange of its Cl with the face's O–H", "lengths_at_its_top_Å": {"O–H, parting": 1.01, "Si–Cl, parting": 2.64, "H–Cl, forming": 1.97, "Si–O, forming": 1.69}, "earlier_saddle_on_the_way_to_the_bound_molecule_eV": {"r²SCAN+rVV10": -0.45, "rev-vdW-DF2": -0.34, "optB88-vdW": -0.55, "HSE06-D3(BJ)": -0.57, "ωB97M-V": -0.54, "spread": "0.23 eV (51%)"}, "barrier_eV": {"r²SCAN+rVV10": 0.2, "rev-vdW-DF2": 0.17, "optB88-vdW": 0.17, "HSE06-D3(BJ)": 0.21, "ωB97M-V": 0.22, "spread": "0.05 eV (25%)"}, "top_eV": {"r²SCAN+rVV10": -0.72, "rev-vdW-DF2": -0.52, "optB88-vdW": -0.7, "HSE06-D3(BJ)": -0.85, "ωB97M-V": -0.77, "spread": "0.33 eV (46%)"}, "reaction_energy_with_the_by_product_in_the_gas_eV": {"r²SCAN+rVV10": -1.12, "rev-vdW-DF2": -0.96, "optB88-vdW": -1.11, "HSE06-D3(BJ)": -1.22, "ωB97M-V": -1.18, "spread": "0.26 eV (23%)"}, "desorption_barrier_of_the_by_product_eV": {"r²SCAN+rVV10": 0.47, "rev-vdW-DF2": 0.42, "optB88-vdW": 0.48, "HSE06-D3(BJ)": 0.47, "ωB97M-V": 0.42, "spread": "0.06 eV (13%)"}, "vibrations": "calculated", "log10_prefactor_per_second_at_500_C": 12.5, "notes_on_the_results": {"doubts": ["Its path starts from a form in which the molecule has made a five-fold adduct. The one way there that DFT traced has a saddle above the rest of its path, at about -0.45 eV in r²SCAN+rVV10. The bound molecule lies behind that too, so it counts in the rate from the gas, but not in the barrier from there. Another way might be lower."]}}, "other_reactions": [{"equation": "SiCl₄ → SiCl₃* + Cl*, with one of the face's OH pulled off it and onto the Si in the product's settled form, so that the unit has no bond to the face", "doubts": ["Some of these results are doubtful; see the notes after them."], "r²SCAN+rVV10": {"earlier_saddle_on_the_way_to_the_bound_molecule_eV": -0.45, "top_eV": -0.72, "reaction_energy_eV": -1.2}, "notes_on_the_results": {"doubts": ["At 500 °C its product mostly falls back.", "Its path starts from a form in which the molecule has made a five-fold adduct. The one way there that DFT traced has a saddle above the rest of its path, at about -0.45 eV in r²SCAN+rVV10. The bound molecule lies behind that too, so it counts in the rate from the gas, but not in the barrier from there. Another way might be lower.", "Its product is a neutral SiHOCl₃ with no bond to the face, which could desorb. That wasn't calculated, so its rate isn't that of anything's staying, and leaves out any escape before that product falls back.", "Its reaction energy is that of a lower form of the product, to which no way was calculated."]}}], "notes_on_the_results": {"doubts": ["One of the face's protons moved to, or well towards, another atom under the bound molecule. The binding includes that, and no barrier to it was searched for."]}}}, "comparison": {"about": "These are calculated steps on ideal slabs, and no forecast of whether or where a film grows, even where the methods agree. A rule that we built on such steps called 22 of 50 published cases of selective deposition rightly (44%), where always saying “no selectivity” gets 25. What follows comes from the same states as the rates above. The precursor's uptake is how often an empty site gains it for at least a second. Where the bound molecule stays that long, every collision is assumed to count, less any that a calculated saddle before that state turns back. Otherwise it's the collisions times the chance of its likeliest reaction that leaves its central atom there. It has a range where a product can fall back or carry that atom off, or where the whole molecule, if it ignored its neighbours, would fill most sites but leaves within a second, as the further step that uses that state up takes a second or no time. Where r²SCAN+rVV10 has a by-product leave within that second, its calculated exit is the further step, and gives no range.", "log10_of_the_precursor's_uptake_on_bare Si_over_that_on_Al₂O₃": {"r²SCAN+rVV10": [-1.9, -1.5, -1.3], "rev-vdW-DF2": [-0.6, -0.6, "-1.5 to -0.3"], "optB88-vdW": [-1.4, -1.1, -1.6], "HSE06-D3(BJ)": [-1.2, -0.9, -0.8], "spread": [1.3, 0.9, 1.3]}, "at_500_C": "By r²SCAN+rVV10, on bare Si the precursor is taken up by reacting (SiCl₄ → SiCl₃* + Cl* (one of its paths)), at about 10^1 s⁻¹. On bare Si that reaction may have an easier way than the one that is given, so the rate may be too low. On bare Si a reaction whose path wasn't found could be faster. On Al₂O₃ the precursor is taken up by reacting (O–H* + SiCl₄ → O–SiCl₃* + HCl), at about 10^2 s⁻¹. On Al₂O₃ that reaction may have an easier way than the one that is given, so the rate may be too low. Its calculated uptake is at least tenfold faster on Al₂O₃ by r²SCAN+rVV10 and optB88-vdW, but within tenfold on the two by rev-vdW-DF2 and HSE06-D3(BJ). It's over 1 s⁻¹ on both by all 4 methods."}, "run_times": {"about": "Measured hours of all the calculations that this pair draws on, most of which other records share. A card is a GPU.", "programs": ["dft", "dft", "PET-MAD-S 1.6.0", "simple-dftd3 1.7"], "r²SCAN+rVV10": {"core_hours": 175.98}, "rev-vdW-DF2": {"core_hours": 8.1}, "optB88-vdW": {"core_hours": 8.4}, "HSE06-D3(BJ)": {"core_hours": 27.77}, "ωB97M-V": {"core_hours": 44.74, "card_hours": 0.01}, "searches, and other runs": {"core_hours": 86.98, "card_hours": 0.13}}}